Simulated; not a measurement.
{"material": "amorphous In₃₅Sn₃₃Zn₃₂ oxide", "family": "amorphous oxide semiconductors", "design": {"base": "In", "second": "Zn", "second_percent": 32, "third": "Sn", "third_percent": 33, "fourth": null, "fourth_percent": 0}, "nominal_atomic_percent": {"In": 13.97, "O": 60.08, "Sn": 13.17, "Zn": 12.77}, "method": "One cell of this glass, which learned potentials quenched from the melt and DFT then relaxed. One cell's values scatter about the glass's. Springs kept the hot anions from pairing. So fast a quench leaves more disorder than a real glass has, and the composition may really crystallise or unmix. VASP then calculated the cells in r²SCAN+rVV10 at one k-point, without spin. A cell counts as relaxed if no force is over 0.15 eV/Å. A learned potential proposes how the ions follow a strain or a field, and directions in which it slides are pinned. That can leave one cell's modulus a fifth too high. The moduli are Voigt's averages, an upper bound. Neighbours are counted within 1.32 times the cation's usual distance to its three nearest anions, and their means are over the cations. The mean bond length averages each kind of bond's median. The formation energy is from the elements' crystals and molecules, whose runs had their own cutoff and k-meshes, with no correction. The electrons' responses are plain r²SCAN's. The spectrum is of independent electrons on a finer mesh, with the empty bands raised by HSE06's shift. Tauc's line is fitted where α is 30,000 to 200,000 per cm, and no gap is given where it ends well below the cells' lowest transitions. The index is at 633 nm, from ε∞ in a finite field, with that spectrum's dispersion.", "check_against_measurements": {"summary": "Against measurements on dense films and bulk glasses of oxides and oxynitrides, this method's mean error, and its root-mean-square error in a change, were: density 1% low and 5% (45 cases); Young's modulus 18% low and 21% (29 cases); index 1% high and 3% (34 cases); dielectric constant κ 3% low and 37% (76 cases); Tauc gap 13% low and 23% (31 cases, and 1 with no value). Over amorphous materials of all sorts, they were 1% high and 2% for 50 bond lengths, and 1% high and 13% for 53 coordination numbers. No formation energy or thermal conductivity was compared.", "properties": {"density": {"bar": "met", "least_change_taken_as_resolved": "12%"}, "Young's modulus": {"bar": "missed, with an error in a change of 21% (23% among films), against a bar of 11% and 64% for predicting no change", "least_change_taken_as_resolved": "26%"}, "refractive index": {"bar": "missed, with an error in a change of 4.1% among films, against a bar of 3.5% and 19% for predicting no change", "least_change_taken_as_resolved": "7%"}, "dielectric constant κ": {"bar": "missed, with an error in a change of 37% (45% among films), against a bar of 15% and 90% for predicting no change", "least_change_taken_as_resolved": "57%"}, "mean bond length": {"bar": "missed, with an error in a change of 2.7% among films, against a bar of 2% and 22% for predicting no change", "least_change_taken_as_resolved": "4%"}, "mean coordination number": {"bar": "missed, with an error in a change of 13% (15% among films), against a bar of 10% and 69% for predicting no change", "least_change_taken_as_resolved": "17%"}}}, "atoms_in_the_cell": {"In": 14, "O": 62, "Sn": 14, "Zn": 13}, "density_g_per_cm3": 6.615, "youngs_modulus_gpa": 118.371, "mean_coordination": 5.415, "mean_bond_length_angstrom": 2.088, "formation_energy_ev_per_atom": -1.707, "bulk_modulus_gpa": 125.608, "shear_modulus_gpa": 44.072, "failures": [], "structure_from_the_learned_potential": {"cubic_cell_side_angstrom": 10.879, "positions_angstrom": {"In": [[3.495, 3.571, 9.049], [5.571, 3.658, 2.098], [5.2, 6.292, 0.349], [8.765, 6.168, 5.94], [2.436, 8.598, 6.486], [7.9, 0.8, 2.599], [8.371, 1.41, 7.328], [10.462, 4.46, 9.201], [0.583, 7.801, 2.49], [8.618, 9.849, 9.219], [4.404, 9.754, 3.75], [7.018, 4.296, 8.957], [8.453, 8.392, 2.731], [0.564, 8.901, 10.166]], "O": [[0.762, 10.091, 6.622], [4.289, 7.917, 7.54], [7.328, 7.351, 7.097], [10.025, 1.133, 5.886], [5.543, 2.89, 8.959], [1.869, 7.795, 0.679], [3.56, 2.175, 6.348], [2.288, 10.211, 10.205], [2.985, 8.408, 4.359], [0.467, 4.769, 0.44], [9.703, 7.977, 9.254], [6.426, 4.571, 0.395], [8.446, 10.198, 7.095], [7.292, 4.731, 3.036], [3.362, 3.021, 2.387], [4.575, 5.759, 2.446], [8.698, 3.159, 8.42], [1.928, 6.606, 5.769], [9.964, 7.911, 5.986], [8.776, 3.346, 1.102], [0.761, 3.081, 6.005], [10.499, 5.535, 7.3], [3.716, 1.905, 10.404], [6.016, 6.098, 9.027], [3.72, 5.176, 7.498], [0.029, 9.528, 1.364], [7.596, 0.883, 9.561], [7.694, 7.308, 4.376], [1.616, 7.861, 8.443], [6.284, 1.775, 1.301], [1.572, 4.301, 8.55], [8.417, 9.971, 4.23], [1.203, 1.486, 1.14], [2.851, 10.542, 2.19], [10.545, 2.531, 10.177], [4.863, 8.649, 2.059], [5.087, 6.503, 5.053], [0.065, 3.812, 3.117], [8.103, 2.17, 4.063], [5.625, 9.723, 5.526], [1.91, 1.539, 8.355], [8.67, 5.432, 10.031], [7.038, 7.083, 1.378], [2.727, 4.41, 4.718], [1.702, 1.271, 4.287], [0.331, 9.438, 3.927], [9.638, 6.781, 2.071], [5.291, 3.496, 4.194], [6.798, 4.793, 6.653], [5.166, 0.128, 8.365], [3.193, 10.566, 6.666], [1.855, 6.184, 2.761], [7.899, 9.976, 1.497], [10.428, 10.64, 9.556], [6.622, 1.901, 6.339], [8.979, 4.159, 5.34], [3.479, 5.297, 10.396], [4.685, 0.864, 4.233], [5.032, 10.412, 0.087], [6.973, 8.739, 9.727], [4.29, 7.924, 10.261], [10.085, 1.312, 2.772]], "Sn": [[0.822, 0.057, 2.631], [3.324, 6.405, 4.156], [1.572, 1.119, 6.426], [8.246, 5.365, 1.246], [3.436, 9.219, 0.677], [5.038, 0.605, 6.329], [5.447, 6.315, 7.025], [9.957, 9.878, 5.563], [10.748, 3.014, 1.269], [10.124, 2.658, 4.541], [3.523, 2.506, 4.374], [7.044, 3.54, 5.059], [1.659, 4.821, 6.616], [5.665, 1.269, 10.205]], "Zn": [[5.288, 9.017, 8.818], [0.891, 1.046, 9.927], [6.386, 9.094, 0.726], [3.163, 1.437, 1.258], [3.161, 6.738, 8.933], [7.261, 8.816, 5.727], [2.028, 5.835, 0.635], [8.655, 2.245, 10.318], [3.223, 0.144, 8.739], [7.879, 7.088, 9.111], [10.765, 7.449, 7.682], [6.255, 6.384, 3.414], [1.887, 4.265, 2.907]]}}, "structure_relaxed_by_dft": {"cubic_cell_side_angstrom": 10.866, "positions_angstrom": {"In": [[3.477, 3.552, 9.033], [5.566, 3.659, 2.093], [5.197, 6.279, 0.331], [8.762, 6.171, 5.914], [2.413, 8.589, 6.473], [7.89, 0.793, 2.6], [8.367, 1.406, 7.331], [10.434, 4.441, 9.18], [0.594, 7.795, 2.485], [8.607, 9.837, 9.221], [4.396, 9.747, 3.751], [7.003, 4.291, 8.95], [8.451, 8.389, 2.717], [0.572, 8.901, 10.158]], "O": [[0.762, 10.087, 6.613], [4.271, 7.903, 7.512], [7.32, 7.322, 7.087], [10.006, 1.134, 5.879], [5.532, 2.889, 8.95], [1.878, 7.792, 0.686], [3.566, 2.184, 6.351], [2.289, 10.202, 10.198], [2.968, 8.399, 4.339], [0.465, 4.762, 0.439], [9.696, 7.964, 9.277], [6.428, 4.559, 0.384], [8.432, 10.177, 7.088], [7.289, 4.734, 3.027], [3.367, 3.022, 2.381], [4.572, 5.753, 2.428], [8.687, 3.156, 8.419], [1.922, 6.6, 5.759], [9.961, 7.905, 5.983], [8.768, 3.339, 1.113], [0.757, 3.077, 5.999], [10.476, 5.521, 7.283], [3.703, 1.904, 10.391], [5.995, 6.091, 9.022], [3.711, 5.156, 7.486], [0.025, 9.522, 1.362], [7.583, 0.876, 9.552], [7.69, 7.311, 4.364], [1.611, 7.856, 8.444], [6.291, 1.782, 1.298], [1.56, 4.3, 8.547], [8.403, 9.969, 4.211], [1.21, 1.49, 1.147], [2.842, 10.522, 2.197], [10.525, 2.525, 10.169], [4.869, 8.629, 2.072], [5.082, 6.488, 5.044], [0.067, 3.806, 3.119], [8.086, 2.172, 4.055], [5.622, 9.716, 5.517], [1.915, 1.545, 8.344], [8.667, 5.428, 10.022], [7.038, 7.08, 1.367], [2.722, 4.405, 4.716], [1.713, 1.269, 4.285], [0.322, 9.431, 3.927], [9.64, 6.769, 2.079], [5.285, 3.502, 4.187], [6.766, 4.764, 6.659], [5.168, 0.122, 8.359], [3.192, 10.552, 6.646], [1.856, 6.173, 2.751], [7.896, 9.971, 1.474], [10.418, 10.637, 9.53], [6.622, 1.892, 6.332], [8.968, 4.161, 5.335], [3.476, 5.279, 10.381], [4.69, 0.872, 4.224], [5.023, 10.416, 0.115], [6.959, 8.728, 9.705], [4.288, 7.918, 10.246], [10.072, 1.309, 2.777]], "Sn": [[0.822, 0.06, 2.632], [3.322, 6.396, 4.141], [1.576, 1.121, 6.415], [8.247, 5.359, 1.249], [3.441, 9.209, 0.682], [5.038, 0.607, 6.327], [5.432, 6.296, 7.016], [9.936, 9.869, 5.558], [10.738, 3.006, 1.27], [10.103, 2.658, 4.537], [3.527, 2.511, 4.372], [7.03, 3.534, 5.059], [1.653, 4.817, 6.609], [5.656, 1.273, 10.198]], "Zn": [[5.285, 8.995, 8.779], [0.901, 1.05, 9.927], [6.377, 9.078, 0.719], [3.172, 1.428, 1.265], [3.154, 6.732, 8.922], [7.25, 8.808, 5.731], [2.025, 5.826, 0.625], [8.632, 2.238, 10.317], [3.221, 0.139, 8.735], [7.869, 7.076, 9.1], [10.74, 7.43, 7.692], [6.244, 6.398, 3.399], [1.886, 4.257, 2.895]]}}, "run_times": ["melt and quench on the learned potential PET-MAD-S 1.6 (with VASP's single points, to correct its pressure), 6 runs (98 to 103 atoms): 2,673 to 5,657 s each on 16 vCPUs (AMD EPYC, Intel Xeon).", "r²SCAN+rVV10 relaxation in VASP, 6 runs (98 to 103 atoms): 1,226 to 3,667 s each on 16 vCPUs (AMD EPYC, Intel Xeon).", "r²SCAN response to a field in VASP, 4 runs (98 to 100 atoms): 1,902 to 3,559 s each on 16 vCPUs (AMD EPYC).", "r²SCAN+rVV10 force constants in VASP, 4 runs (98 to 100 atoms): 1,201 to 2,265 s each on 16 vCPUs (AMD EPYC, Intel Xeon).", "r²SCAN+rVV10 elastic constants in VASP, 6 runs (98 to 103 atoms): 2,673 to 4,066 s each on 16 vCPUs (AMD EPYC, Intel Xeon).", "HSE06 levels in VASP, 4 runs (98 to 100 atoms): 193 to 428 s each on 16 vCPUs (AMD EPYC, Intel Xeon).", "r²SCAN optical spectrum in VASP, 4 runs (98 to 100 atoms): 1,778 to 2,118 s each on 16 vCPUs (AMD EPYC, Intel Xeon)."]}